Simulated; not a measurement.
{"formula": "Mg2TeSe", "space_group": "P3m1", "property": "second-order optical susceptibility", "method": {"name": "r²SCAN perturbation theory to third order, for the electrons at low frequency with the ions held, on the structure from r²SCAN+rVV10", "program": "The DFT code, with our own scripts for the figures over directions", "known_error": "In our tests on 17 crystals with gaps over 1.5 eV in r²SCAN, a main entry was typically 15% from the one measured with infrared light and at worst 3 times it, in NaNO₂, and small entries were far rougher."}, "notes": ["The response has local fields but no excitons, and keeps r²SCAN's own gap, which is about 2.4 eV on its k-mesh, though a mesh can miss the band edges.", "d is half of χ⁽²⁾, in Voigt's notation with x along a and z along c. Symmetry, and Kleinman's at low frequency, gives the entries that aren't listed, and all change sign in the inverted crystal.", "A powder's d is Kurtz and Perry's root mean square over orientations, which ignores phase matching. The largest d is a size, without its sign.", "Miller's ratio is the powder's d over the cube of the mean linear susceptibility.", "The values leave out spin–orbit coupling.", "The remaining notes are on the crystal's structure and ground state.", "The gap in r²SCAN+rVV10 is typically 20 to 30% too narrow, by our tests.", "With spin–orbit coupling a gap in r²SCAN+rVV10 is usually too narrow, so it needn't be nearer the real one than the gap without."], "caution": "The crystal's structure or ground state is in some doubt; see the notes after the results.", "structure": {"cell": {"a": 4.38, "c": 7.116}, "sites": [["Mg", "1a", 0, 0, 0], ["Mg", "1b", "1/3", "2/3", 0.4598], ["Te", "1a", 0, 0, 0.6073], ["Se", "1b", "1/3", "2/3", 0.0989]], "relaxed_in": "r²SCAN+rVV10", "starting_structure": "a calculated one from the Alexandria database"}, "values": {"powder_d_pm_per_V": 2.77, "largest_d_with_pump_and_harmonic_polarised_alike_pm_per_V": 4.16, "light_polarised_for_that_d": "along c", "d_pm_per_V": {"d33": -4.16, "d31": 2.7, "d22": -0.83}, "refractive_indices_for_light_polarised": {"across c": 2.152, "along c": 2.176}, "miller_ratio_pm_per_V": 0.056}, "ground_state": {"method": "r²SCAN+rVV10", "program": "dft", "energy_above_hull_meV_per_atom": 35, "magnetic_order": "none"}, "notes_on_the_results": {"notes": ["The remaining notes are on the crystal's structure and ground state.", "Another structure of this formula, one from Alexandria in space group I-42d, lies 12 meV per atom below the crystal."]}, "run_times": {"this_property": ["r²SCAN DFPT Raman tensors and χ⁽²⁾ with their ground state (4 atoms, 144 k-points, 320-point k-mesh for the density and further k-points of its own for the field's response): 65 s on 16 vCPUs (AMD EPYC)."]}}